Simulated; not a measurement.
{"title": "On GaF₃(01-12) at its fivefold site, one Ga atom takes 1 Me₂amd in exchange for the surface's halide", "sort": "ligand exchange", "process": "A model of a step in thermal atomic layer etching. Materials and reagents are varied systematically, so this pair needn't be a known or workable etch.", "surface": "GaF₃(01-12) at its fivefold site. The reacting atom is one of the top Ga atoms, chosen for its low coordination. It starts with 5 F as neighbours, of which no F is terminal.", "notation": "Each energy is that of its equation's right side less the left, so it's negative where energy is released. What isn't in square brackets is a gas. Me₂amd is N,N'-dimethylacetamidinate.", "series": [{"series": "On fluorides and fluorinated surfaces, a metal atom takes 1 Me₂amd in exchange for the surface's halide", "what_changes": "the surface", "here": "GaF₃(01-12) at its fivefold site"}, {"series": "On surfaces of GaF₃, a metal atom takes 1 Me₂amd in exchange for the surface's halide", "what_changes": "the face or the site", "here": "GaF₃(01-12) at its fivefold site"}, {"series": "On the fivefold site of the (01-12) face of a trifluoride of corner-sharing octahedra, a metal atom takes 1 Me₂amd in exchange for the surface's halide", "what_changes": "the compound", "here": "GaF₃"}, {"series": "On GaF₃(01-12) at its fivefold site, one Ga atom takes 1 of an anionic ligand in exchange for the surface's halide", "what_changes": "the ligand", "here": "Me₂amd"}, {"series": "On GaF₃(01-12) at its fivefold site, one Ga atom takes one Me₂amd after another", "what_changes": "their number", "here": 1}], "method": {"slab": "The slab was cut from the crystal, at r²SCAN+rVV10's lattice, as a stoichiometric and nonpolar one whose ending the learned potential PET-MAD chose. Both its sides were relaxed in r²SCAN+rVV10 before its lowest atoms were held. For this record DFT relaxed all but the 56 held atoms of the slab's 192 (Ga₄₈F₁₄₄), in a periodic cell of 14.21 by 14.21 Å at 86° (2.01 nm²) that is 30 Å high.", "dft": "Plane-wave PAW DFT in our DFT code, with a cutoff of 570 eV (around which the plane waves fade out), the Γ point alone, Gaussian smearing of 0.02 eV and a dipole correction. Each gas is one molecule in a box, at the same cutoff. Structures were converged on r²SCAN+rVV10's own forces, to 0.03 eV/Å unless a doubt says otherwise, by our optimiser, in which a learned potential only chooses the next point. Each energy is then a single point with a search for lower electronic states, magnetic ones included. The values in HSE06-D3(BJ), rev-vdW-DF2, RPBE and ωB97M-V are such single points on r²SCAN+rVV10's structures, and not those methods' own minima or saddles. RPBE has no dispersion term, so can put a state that dispersion binds, as it does a large adsorbed molecule, far too high.", "search": "Each changed surface was searched with the potential PET-MAD-S 1.6, learned from r²SCAN without spin, with D3(BJ) added, in 144 to 480 relaxations from random starts, short hot dynamics, ligands placed anew and hops of anions. Only forms in which every ligand is whole and bonded to the reacting atom, and no other metal atom has moved by over 1.6 Å, were counted. Those counts include a deeper search, from new starts and with more moves of anions, for the surface without its Ga atom and 3 F. The vacancy was also searched without the limit on moves. More starts were then made from these states' forms and their relatives' (with other ligands, or more or fewer, on this slab or a like one), and most were first relaxed and ranked with a second learned potential. Such a start led DFT to the given form of [the surface without its Ga atom and 3 F, with its other metal atoms free to change sites]. This record's counts and times leave out that ranking, and the starts that weren't kept. Molecules' shapes and spins were searched with the learned potential OrbMol-v2. DFT relaxed the lowest one or few of each, and its own lowest is given. A lower form may exist.", "crystal": "The bulk crystal is GaF₃ in the space group R-3c, relaxed in r²SCAN+rVV10, with a 5×5×5 mesh of k-points."}, "known_errors": ["This sort missed our check against the temperatures at which chlorosilanes and TiCl₄ begin to etch fluoride powders, which tests only an order. Over 17 cases, the energy of an atom's whole removal from one flat face in r²SCAN+rVV10 put 28 of 38 like pairs (74%) in the measured order, where the mark was 75% and chance gives 50%. Those cases rest on seven slabs, and no other ligand or sort of surface was tested.", "A search with twice the effort and another seed led DFT to a form of one of the changed surfaces over 0.1 eV lower in 11 of 46 repeated cases (by up to 1.33 eV). Those repeats were made without any deeper search. On halides, slabs with 1.5 to 2.1 times the atoms changed 12 cases' energies by 0.076 eV on average (2.1% of their mean size), and by at most 0.22. VASP, on the same structures and where it found the same total moments, changed 26 cases' energies by 0.035 eV on average (1.3% of their mean size), and by at most 0.18. A finer k-mesh changed 24 cases' energies by 0.007 eV on average (0.2% of their mean size), and by at most 0.08.", "With two or more ligands on the atom, one search alone can miss a far lower form. ", "Molecules and crystals passed our check of the changes between like cases, against measured or tabulated enthalpies, which include the vibrations that these energies lack. r²SCAN+rVV10's mean errors, with their shares of the enthalpies' mean size, were 0.17 eV (5%) for 19 sublimations of halides, 0.10 eV (9%) for 13 gaseous dimers and adducts, 0.31 eV (33%) for 9 gas reactions that each exchange two to four F for Cl (half of it from InF₃ alone) and 0.33 eV (35%) for 4 reactions that form gaseous acetylacetonates. In the first two groups its values mostly lie above the enthalpies. On r²SCAN+rVV10's structures the four shares were 4, 8, 50 and 52% in HSE06-D3(BJ); 11, 10, 39 and 46% in rev-vdW-DF2; 43, 42, 41 and 53% in RPBE; 4, 5, 35 and 24% in ωB97M-V.", "Energies are electronic ones, extrapolated to no smearing, with no zero-point, thermal or entropy terms and no spin–orbit coupling. They hold for this slab and coverage, and the slab's size wasn't varied for this case.", "These are differences between minima. No barrier was calculated, nor any decomposition of the ligands, and each gas is the one written molecule, though some would condense or form larger ones."], "values": [{"quantity": "energy to take up the last ligand from its acid", "definition": "[the starting surface] + H(Me₂amd) → [the surface with 1 Me₂amd on its Ga atom and 1 F fewer] + HF", "eV": {"r²SCAN+rVV10": -1.57, "HSE06-D3(BJ)": -1.48, "rev-vdW-DF2": -1.42, "RPBE": -0.29, "ωB97M-V": -1.61}, "agreement": "The 4 methods with dispersion agree on the sign, and span 0.19 eV, or 12% of r²SCAN+rVV10's value. RPBE, without dispersion, has the same sign as r²SCAN+rVV10."}, {"quantity": "energy for the atom to leave with its ligands", "definition": "[the surface with 1 Me₂amd on its Ga atom and 1 F fewer] → [the surface without its Ga atom and 3 F] + GaF₂(Me₂amd)", "eV": {"r²SCAN+rVV10": 5.58, "HSE06-D3(BJ)": 4.94, "rev-vdW-DF2": 4.48, "RPBE": 2.07, "ωB97M-V": 5.44}, "agreement": "The 4 methods with dispersion agree on the sign, and span 1.10 eV, or 20% of r²SCAN+rVV10's value. RPBE, without dispersion, has the same sign as r²SCAN+rVV10."}, {"quantity": "energy for the atom to leave as its plain halide", "definition": "[the starting surface] → [the surface without its Ga atom and 3 F] + GaF₃", "eV": {"r²SCAN+rVV10": 4.76, "HSE06-D3(BJ)": 4.23, "rev-vdW-DF2": 3.73, "RPBE": 2.28, "ωB97M-V": 4.55}, "agreement": "The 4 methods with dispersion agree on the sign, and span 1.03 eV, or 22% of r²SCAN+rVV10's value. RPBE, without dispersion, has the same sign as r²SCAN+rVV10."}, {"quantity": "energy of the whole removal from this site", "definition": "[the starting surface] + H(Me₂amd) → [the surface without its Ga atom and 3 F] + GaF₂(Me₂amd) + HF", "eV": {"r²SCAN+rVV10": 4.02, "HSE06-D3(BJ)": 3.46, "rev-vdW-DF2": 3.06, "RPBE": 1.77, "ωB97M-V": 3.82}, "agreement": "The 4 methods with dispersion agree on the sign, and span 0.96 eV, or 24% of r²SCAN+rVV10's value. RPBE, without dispersion, has the same sign as r²SCAN+rVV10."}, {"quantity": "energy of the vacancy's healing", "definition": "[the surface without its Ga atom and 3 F] → [the surface without its Ga atom and 3 F, with its other metal atoms free to change sites]", "eV": {"r²SCAN+rVV10": -1.06, "HSE06-D3(BJ)": -1.05, "rev-vdW-DF2": -1.06, "RPBE": -1.36, "ωB97M-V": -1.1}, "agreement": "The 4 methods with dispersion agree on the sign, and span 0.05 eV, or 5% of r²SCAN+rVV10's value. RPBE, without dispersion, has the same sign as r²SCAN+rVV10."}, {"quantity": "energy of the whole removal from the bulk crystal", "definition": "[one Ga atom's share of the bulk crystal] + H(Me₂amd) → GaF₂(Me₂amd) + HF", "eV": {"r²SCAN+rVV10": 2.19, "HSE06-D3(BJ)": 1.76, "rev-vdW-DF2": 1.54, "RPBE": 0.63, "ωB97M-V": 2.03}, "agreement": "The 4 methods with dispersion agree on the sign, and span 0.65 eV, or 30% of r²SCAN+rVV10's value. RPBE, without dispersion, has the same sign as r²SCAN+rVV10."}], "notes": ["The energies of leaving and removal are to the vacancy at the atom's own site. Adding the energy of healing gives them once its neighbours have moved."], "states": {"about": "All of these are r²SCAN+rVV10's, unless a key names another method. An atom's number is its place in the cell, and a bonded neighbour is any atom within about 1.3 times the sum of the covalent radii. A slab's gap and edges are those of the whole thin slab at its k-points, surface states and underside included, so they aren't the material's own. Where a molecule has no bound empty level, its LUMO is a state of its box. The dipole is the whole cell's, and is positive where its positive end is on top. Numbers differ from state to state. Positions are those of the reacting atom, its ligands and their bonded neighbours, or of the atoms around a vacancy, with the vacuum along +z.", "each": [{"state": "the starting surface", "formula": "Ga₄₈F₁₄₄", "bonded_neighbours_Å": {"Ga44": "F173 1.83, F96 1.84, F172 1.84, F171 1.85, F175 1.85"}, "bonds_that_tie_it_to_the_surface_Å": {"Ga44": [1.83, 1.84, 1.84, 1.85, 1.85]}, "bader_charges_e": {"Ga44": 2.23}, "gap_eV": {"r²SCAN+rVV10": 4.49, "HSE06-D3(BJ)": 6.03}, "band_edges_from_the_vacuum_eV": {"r²SCAN+rVV10": {"highest_filled": -10.25, "lowest_empty": -5.76}, "HSE06-D3(BJ)": {"highest_filled": -11.43, "lowest_empty": -5.4}}, "dipole_e_Å": 0.0, "positions_Å": "Ga44 1.17 7.77 14.68; F96 -0.48 7.32 15.37; F171 2.97 8.10 14.45; F172 1.01 9.45 15.44; F173 0.60 8.18 12.99; F175 1.55 5.98 14.48"}, {"state": "the surface with 1 Me₂amd on its Ga atom and 1 F fewer", "formula": "Ga₄₈C₄H₉N₂F₁₄₃", "other_starts_relaxed_by_dft_lie_higher_by_eV": [0.0, 0.0, 0.22], "bonded_neighbours_Å": {"Ga44": "F96 1.90, F181 1.90, F171 1.92, F174 1.92, F172 1.98, N192 1.96"}, "bonds_that_tie_it_to_the_surface_Å": {"Ga44": [1.9, 1.9, 1.92, 1.92, 1.98]}, "ligands'_bonds_to_metal_atoms_Å": ["Me₂amd: N192–Ga44 1.96, N196–Ga46 1.91"], "rise_from_its_starting_place_Å": 0.31, "bader_charges_e": {"Ga44": 2.15, "N192": -1.29, "N196": -1.31, "sum over the ligands": -0.37}, "gap_eV": {"r²SCAN+rVV10": 2.21, "HSE06-D3(BJ)": 3.21}, "band_edges_from_the_vacuum_eV": {"r²SCAN+rVV10": {"highest_filled": -6.86, "lowest_empty": -4.65}, "HSE06-D3(BJ)": {"highest_filled": -7.48, "lowest_empty": -4.27}}, "dipole_e_Å": 1.25, "positions_Å": "Ga44 1.35 7.73 14.99; Ga46 4.69 7.77 15.04; F96 -0.48 7.29 15.29; F171 0.89 9.57 15.27; F172 0.73 8.05 13.14; F174 1.59 5.90 14.46; F181 3.03 8.17 14.25; N192 1.98 7.67 16.85; C193 0.85 7.38 17.77; C194 3.03 8.29 17.38; C195 2.91 8.88 18.76; N196 4.21 8.41 16.77; C197 5.27 9.20 17.43; H198 0.26 6.58 17.34; H199 0.21 8.26 17.91; H200 1.21 7.03 18.73; H201 3.42 9.85 18.80; H202 3.38 8.24 19.50; H203 1.88 9.04 19.04; H204 5.00 10.26 17.51; H205 5.48 8.83 18.44; H206 6.19 9.12 16.86"}, {"state": "H(Me₂amd)", "formula": "C₄H₁₀N₂", "other_starts_relaxed_by_dft_lie_higher_by_eV": [0.05], "bonded_neighbours_Å": {"H1": "N2 1.00"}, "bader_charges_e": {"H1": 0.39, "N6": -1.24}}, {"state": "HF", "formula": "HF", "bonded_neighbours_Å": {"H1": "F2 0.92"}, "bader_charges_e": {"H1": 0.72, "F2": -0.72}}, {"state": "the surface without its Ga atom and 3 F", "formula": "Ga₄₇F₁₄₁", "other_starts_relaxed_by_dft_lie_higher_by_eV": [0.08, 0.1, 0.12, 0.19], "bonded_neighbours_Å": {"F170": "Ga40 1.77", "F172": "Ga44 1.72", "F95": "Ga15 1.73", "Ga47": "F180 1.72, F158 1.84, F173 1.89, F166 1.92, F76 1.93", "Ga44": "F172 1.72, F168 1.85, F169 1.89, F98 1.91, F171 1.92", "Ga45": "F179 1.72, F140 1.83, F127 1.86, F148 1.94, F167 1.97", "Ga31": "F174 1.86, F138 1.87, F141 1.90, F139 1.91, F137 1.92, F140 1.94"}, "gap_eV": {"r²SCAN+rVV10": 4.33, "HSE06-D3(BJ)": 5.87}, "dipole_e_Å": 0.64, "positions_Å": "Ga31 8.52 7.81 14.83; Ga44 1.09 4.17 14.93; Ga45 5.00 7.67 15.12; Ga47 1.45 11.27 14.92; F95 12.64 7.85 16.36; F170 0.66 8.26 12.97; F172 1.39 5.84 15.25"}, {"state": "GaF₂(Me₂amd)", "formula": "GaC₄H₉N₂F₂", "bonded_neighbours_Å": {"Ga1": "F3 1.75, F2 1.75, N4 1.96, N8 1.96, C6 2.38"}, "bader_charges_e": {"Ga1": 1.96, "F2": -0.74, "F3": -0.74, "N4": -1.34, "N8": -1.34}, "homo_lumo_gap_eV": {"r²SCAN+rVV10": 4.6, "HSE06-D3(BJ)": 5.57}, "positions_Å": "Ga1 7.92 10.41 8.91; F2 8.85 11.78 9.47; F3 6.37 10.86 8.24; N4 8.90 8.96 8.01; C5 9.62 8.57 6.83; C6 8.68 8.16 9.05; C7 9.17 6.75 9.11; N8 7.98 8.77 10.00; C9 7.59 8.18 11.25; H10 10.64 8.25 7.06; H11 9.12 7.76 6.29; H12 9.69 9.43 6.16; H13 8.84 6.25 10.02; H14 8.82 6.20 8.24; H15 10.26 6.74 9.08; H16 8.45 7.89 11.86; H17 6.95 7.30 11.11; H18 7.02 8.91 11.82"}, {"state": "GaF₃", "formula": "GaF₃", "bonded_neighbours_Å": {"Ga1": "F4 1.72, F2 1.72, F3 1.72"}, "bader_charges_e": {"Ga1": 2.07, "F4": -0.69}}, {"state": "the surface without its Ga atom and 3 F, with its other metal atoms free to change sites", "formula": "Ga₄₇F₁₄₁", "other_starts_relaxed_by_dft_lie_higher_by_eV": [0.74, 0.94, 0.95, 1.15, 1.26], "bonded_neighbours_Å": {"F172": "Ga45 1.95, Ga44 1.96", "Ga45": "F95 1.85, F170 1.86, F169 1.90, F172 1.95, F97 1.98, F96 1.99", "F169": "Ga45 1.90, Ga47 1.97", "F170": "Ga45 1.86, Ga40 1.89", "F95": "Ga45 1.85, Ga15 1.92", "Ga15": "F174 1.71, F179 1.89, F99 1.90, F177 1.91, F95 1.92", "Ga31": "F139 1.72, F138 1.84, F137 1.90, F166 1.91, F127 2.01", "Ga16": "F102 1.85, F101 1.87, F100 1.89, F177 1.90, F99 1.91, F98 1.93"}, "gap_eV": {"r²SCAN+rVV10": 4.44, "HSE06-D3(BJ)": 5.98}, "dipole_e_Å": 0.3}]}, "run_times": ["r²SCAN+rVV10 relaxation in our DFT code, with the learned potential PET-MAD choosing the steps, 16 runs (188 to 206 atoms): 59 to 983 s each on 16 vCPUs (AMD EPYC, AMD EPYC 9755, Intel Xeon).", "r²SCAN+rVV10 single point in our DFT code, with a search for lower electronic states, 16 runs (188 to 206 atoms): 98 to 399 s each on 16 vCPUs (AMD EPYC, AMD EPYC 9755, Intel Xeon).", "search for low forms with the learned potential PET-MAD and D3(BJ), 5 runs (188 to 206 atoms): 2,524 to 4,671 s each on 16 vCPUs (AMD EPYC, Intel Xeon).", "search for low forms with the learned potential PET-MAD and D3(BJ) (192 atoms): 2,441 s on 32 vCPUs (Intel Xeon).", "rev-vdW-DF2 single point in our DFT code, with a search for lower electronic states, 4 runs (188 to 206 atoms): 71 to 423 s each on 16 vCPUs (AMD EPYC, AMD EPYC 9755, Intel Xeon).", "RPBE single point in our DFT code, with a search for lower electronic states, 4 runs (188 to 206 atoms): 50 to 243 s each on 16 vCPUs (AMD EPYC, AMD EPYC 9755, Intel Xeon).", "HSE06-D3(BJ) single point in our DFT code, with a search for lower electronic states, 2 runs (188 to 192 atoms): 20 to 21 s each on one H200.", "ωB97M-V single point in our DFT code, with a search for lower electronic states (192 atoms): 58 s on one H200.", "HSE06-D3(BJ) single point in our DFT code, with a search for lower electronic states (206 atoms): 892 s on 16 vCPUs (Intel Xeon).", "a run of our DFT code that needed more memory (206 atoms): 1,221 s on 16 vCPUs (Intel Xeon).", "ωB97M-V single point in our DFT code, with a search for lower electronic states (206 atoms): 1,953 s on 32 vCPUs (AMD EPYC).", "search for a molecule's low forms with the learned potential OrbMol-v2, 4 runs (2 to 18 atoms): 16 to 81 s each on 8 vCPUs (AMD EPYC).", "r²SCAN+rVV10 relaxation of a molecule in our DFT code, with the learned potential OrbMol-v2 choosing the steps, 5 runs (2 to 18 atoms): 12 to 36 s each on 16 vCPUs (AMD EPYC, Intel Xeon).", "r²SCAN+rVV10 single point of a molecule in our DFT code, with a search for lower electronic states, 4 runs (2 to 16 atoms): 29 to 47 s each on 8 vCPUs (AMD EPYC).", "rev-vdW-DF2 single point of a molecule in our DFT code, with a search for lower electronic states, 3 runs (2 to 16 atoms): 18 to 47 s each on 8 vCPUs (AMD EPYC).", "RPBE single point of a molecule in our DFT code, with a search for lower electronic states, 3 runs (2 to 16 atoms): 9 to 29 s each on 8 vCPUs (AMD EPYC).", "HSE06-D3(BJ) single point of a molecule in our DFT code, with a search for lower electronic states, 2 runs (16 to 18 atoms): 27 to 115 s each on 16 vCPUs (AMD EPYC, Intel Xeon).", "ωB97M-V single point of a molecule in our DFT code, with a search for lower electronic states, 2 runs (16 to 18 atoms): 129 to 269 s each on 16 vCPUs (AMD EPYC, Intel Xeon).", "HSE06-D3(BJ) single point of a molecule in our DFT code, with a search for lower electronic states, 2 runs (2 to 4 atoms): 19 to 23 s each on 8 vCPUs (AMD EPYC).", "ωB97M-V single point of a molecule in our DFT code, with a search for lower electronic states, 2 runs (2 to 4 atoms): 61 to 66 s each on 8 vCPUs (AMD EPYC).", "ωB97M-V single point in our DFT code, with a search for lower electronic states, 2 runs (188 atoms): 59 to 64 s each on one H100.", "r²SCAN+rVV10 single point of a molecule in our DFT code, with a search for lower electronic states (18 atoms): 50 s on 16 vCPUs (AMD EPYC).", "rev-vdW-DF2 single point of a molecule in our DFT code, with a search for lower electronic states (18 atoms): 38 s on 16 vCPUs (Intel Xeon).", "RPBE single point of a molecule in our DFT code, with a search for lower electronic states (18 atoms): 18 s on 16 vCPUs (Intel Xeon).", "HSE06-D3(BJ) single point in our DFT code, with a search for lower electronic states (188 atoms): 21 s on one H100.", "r²SCAN+rVV10 single point of the bulk crystal in our DFT code, with a search for lower electronic states (8 atoms): 5 s on 16 vCPUs (AMD EPYC).", "rev-vdW-DF2 single point of the bulk crystal in our DFT code, with a search for lower electronic states (8 atoms): 5 s on 16 vCPUs (AMD EPYC).", "RPBE single point of the bulk crystal in our DFT code, with a search for lower electronic states (8 atoms): 4 s on 16 vCPUs (AMD EPYC).", "HSE06-D3(BJ) single point of the bulk crystal in our DFT code, with a search for lower electronic states (8 atoms): 56 s on 16 vCPUs (AMD EPYC).", "ωB97M-V single point of the bulk crystal in our DFT code, with a search for lower electronic states (8 atoms): 18 s on one H200."]}